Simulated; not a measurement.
{"formula": "CaY2Bi2", "space_group": "P4/mbm", "property": "Bader charges", "method": {"name": "r²SCAN+rVV10, with Bader's analysis of the density", "program": "our DFT code", "known_error": "In our tests on over 100 crystals, our DFT code's and VASP's mean charges of an element differed by 0.01 e in the median, and by about 0.3 e at most, in perchlorates, where our DFT code's match a calculation with all the electrons."}, "notes": ["A Bader charge is not an oxidation state: in a salt it's usually smaller, and in an alloy it also counts how the atoms share the space.", "Our own script averages the atoms' charges, and gives any maximum of the density on a bond between two like atoms of a non-metal or metalloid to those atoms.", "Electrons between the atoms, as in an electride, count as an atom's unless the density has a maximum there.", "The values leave out spin–orbit coupling."], "caution": "Some of these results are doubtful; see the notes after them.", "structure": {"cell": {"a": 8.442, "c": 4.23}, "sites": [["Ca", "2a", 0, 0, 0], ["Y", "4h", 0.1526, 0.6526, 0.5], ["Bi", "4g", 0.3496, 0.8496, 0]], "relaxed_in": "r²SCAN+rVV10", "starting_structure": "a calculated one from the Alexandria database"}, "values": {"mean_charges_e": {"Ca": null, "Y": 1.45, "Bi": -1.93}, "mean_basin_volumes_Å3": {"Ca": 16.6, "Y": 20.5, "Bi": 44.2}, "electrons_outside_the_atoms_per_formula_unit": null}, "ground_state": {"method": "r²SCAN+rVV10", "program": "our DFT code", "energy_above_hull_meV_per_atom": 74, "magnetic_order": "none"}, "notes_on_the_results": {"notes": ["The density has maxima away from the nuclei, whose 0.29 electrons per formula unit belong to no atom.", "Some are so faint that a small change of the density could remove them. Ca has +1.24 e with them and about +0.95 without, so its charge is not settled.", "The basins leave out 3% of the cell, where the density is under 0.001 electrons per bohr³ or belongs to no atom."]}, "run_times": {"this_property": ["Our DFT code, r²SCAN+rVV10 single point with Bader charges (10 atoms, 300 k-points): 33 s on 4 vCPUs (AMD EPYC)."]}}